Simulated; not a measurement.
{"formula": "KNpF5", "space_group": "C2/c", "property": "refractive index and optical absorption", "method": {"name": "r²SCAN by independent particles, moved to HSE06's gap, without excitons, local fields, phonons or spin–orbit coupling", "program": "dft", "known_error": "We have no test on magnets, and in our tests on 54 other crystals with direct gaps over 1.2 eV, it missed the refractive index measured below the gap by 3% on average."}, "notes": ["Spin–orbit coupling, which is left out, splits a partly filled f shell, and may change the gap and this spectrum markedly.", "The onsets share the error of HSE06's gap. We have no test on such magnets, and in our tests on four magnetic dioxides of actinides HSE06 missed the measured gap by 0.3 eV on average.", "Coordinates of k are in the reciprocal axes of the conventional cell.", "The remaining notes are on the crystal's structure and ground state.", "A partly filled 5f shell has several states in r²SCAN, and a calculation can end in one that is up to 0.1 eV per atom above the lowest, with another gap and another ranking of the magnetic orders.", "The ground state's moments on neptunium are the spins alone, without the orbital moments that spin–orbit coupling brings. The real moments on neptunium, and their order, may be quite different, or they may vanish.", "r²SCAN puts the filled 5f levels of neptunium too high and the empty ones too low, so the real gap may be much wider than r²SCAN's, as it was by 1.5 to 2 eV in our tests of three dioxides.", "With spin–orbit coupling a gap in r²SCAN is usually too narrow, so it needn't be nearer the real one than the gap without.", "r²SCAN can choose the wrong magnetic order, or give one to a crystal that really has none."], "caution": "Some of these results are doubtful; see the notes after them.", "structure": {"cell": {"a": 10.396, "b": 7.45, "c": 8.936, "beta": 115.46}, "sites": [["K", "4e", 0, 0.4711, 0.25], ["Np", "4a", 0, 0, 0], ["F", "4e", 0, 0.0601, 0.25], ["F", "8f", 0.0082, 0.2845, 0.9741], ["F", "8f", 0.2247, 0.0131, 0.6139]], "relaxed_in": "r²SCAN", "starting_structure": "a calculated one from the Alexandria database"}, "values": {"refractive_index_at_long_wavelengths": 1.4, "electronic_permittivity": 1.95, "refractive_index_at_589_nm": 1.4, "refractive_index_at_589_nm_by_polarisation": {"along c": 1.37, "along b": 1.42, "perpendicular to the bc plane": 1.42}, "birefringence_at_long_wavelengths": 0.045, "birefringence_at_589_nm": 0.047, "abbe_number": 72, "onset_of_direct_absorption_at_1_per_μm_eV": 5.3, "onset_above_band_gap_eV": 1.2, "onset_of_direct_absorption_at_10_per_μm_eV": 7.96, "direct_absorption_at_589_nm_per_μm": 0, "efficiency_of_an_ideal_solar_cell_0.5_μm_thick_by_direct_absorption_percent": 0.0}, "ground_state": {"method": "r²SCAN", "program": "dft", "energy_above_hull_meV_per_atom": 110, "magnetic_order": "antiferromagnetic", "kind_of_order_is_decided_in_this_method": false}, "notes_on_the_results": {"notes": ["Every transition is moved up by 2.17 eV, which makes the least direct gap 4.10 eV, as in HSE06. That is also its band gap.", "The transition across r²SCAN's least direct gap, at the zone-boundary point k = (1, 0, 0), is forbidden or nearly so: its Kane energy 2|p|²/m is under 0.01 eV. No transition at that point up to 3.0 eV higher has a mean Kane energy of 1 eV.", "Direct absorption that is under 1 per μm, but can still matter in a thick piece, begins at the least direct gap of 4.10 eV.", "Some polarisation reaches 1 per μm at 5.28 eV, but from 6.04 to 7.46 eV none does, and only at 7.65 eV do they all. The first polarisation lies along c and the last nearly perpendicular to the bc plane, 81° apart. In between, the strongest absorption falls back to 0.00 per μm, at 6.24 eV.", "Up to 11 eV, the mean ε₂, smoothed by 0.1 eV, has 5 peaks, of which the lowest in energy and the most prominent are 1.2 at 8.1 eV, 2.2 at 9.4 eV, 1.5 at 9.9 eV and 1.4 at 10.4 eV.", "The shift exceeds the gap that it corrects, so the strength of the absorption near the edge is uncertain. Where that absorption is strong, the index is uncertain too, even at long wavelengths. In a magnet one shift for all transitions is crude, and those within an ion's own shell, which colour many such crystals, are missing. With Np, spin–orbit coupling could lower the edge by anything from almost nothing to about 1.2 eV, and no value from this spectrum is corrected for that. If p, d or f levels of Np form a band edge, spin–orbit coupling mixes them, which can brighten a weak or forbidden transition, though not one that parity forbids, and can shrink the spread between polarisations. r²SCAN misplaces the f levels of Np, so the transitions from or to them are unreliable.", "A weaker band lies below the main absorption, and the onset at 1 per μm may be either's.", "The remaining notes are on the crystal's structure and ground state.", "The magnetic order is undecided, since the lowest states are too close to rank with confidence.", "The gap depends on the order: in r²SCAN and on the same k-points, another state, with a net moment of 3.0 μB per formula unit, has a gap that is 0.12 eV narrower."]}, "run_times": {"this_property": ["HSE06 single point with band energies, 2 runs (14 atoms, 30 k-points, spin-polarised): 9.5 min (bands at 6 k-points) and 25 min (bands at 4 k-points) on 16 vCPUs (Intel Xeon).", "PBEsol+U single point, 2 runs (14 atoms, 12 k-points, spin-polarised): 20 s to 2.2 min each on 4 vCPUs (Intel Xeon).", "PBEsol+U search for the lowest filling of the orbitals (14 atoms, 12 k-points, spin-polarised, light settings): 4.4 min on 4 vCPUs (Intel Xeon).", "r²SCAN single point with independent-particle optics, 2 runs (14 atoms, 144 k-points, spin-polarised): 3.5 min (1 k-point for the optics, 48 empty bands) and 63 min (83 empty bands, k·p interpolation between the k-points) on 16 vCPUs (Intel Xeon).", "Together these used 27 vCPU-hours."]}}